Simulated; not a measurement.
{"material": "amorphous SiO₂/largely crystalline HfO₂ with an oxide layer of 75% Sm and 25% P", "family": "dipole layers between amorphous silica and largely crystalline hafnia", "design": {"dopant": "Sm", "codopant": "P", "share": 25}, "added_cations_1e14_per_cm2": {"P": 1.81, "Sm": 5.44}, "method": "Learned potentials made this structure. NEP89 quenched the two films, and PET-MAD relaxed them, and then, with every mass set to 25 u, melted the middle of the stack at 5000 K, held it at 3200 K for 4.5 ps, cooled it to 1400 K in 9 ps and then to 100 K, and relaxed it. r²SCAN in our DFT code at 500 eV (PAW, Γ point, dipole correction) then relaxed it for up to 12 steps, towards 0.12 eV/Å. Atoms tagged 0 stayed where the potentials put them, and those tagged 2 moved as one body. The undoped stacks' and crystalline oxides' values were calculated beforehand in our DFT code, with the same PAW files. A threshold shift is the vacuum step of a blank, which is the same stack with a layer of HfO₂, less this stack's. The learned potential is poor for open 4f shells, so it melted Y in place of Sm, and only the DFT relaxation tells the two apart. There Sm is trivalent, with its 4f electrons held in the core, so their levels are left out of the gap. In trials with P alone, no chain of bonds joined the silica to the hafnia in 3 of 16 cells. The shift of such a cell is that of two separate faces with the oxide between them, and not of a bonded gate stack.", "check_against_measurements": "This method missed its check: for six elements, differences between mean shifts were 0.32 V off, where 0.25 was allowed and predicting no change gives 0.44. That supports a large change's direction, and not its size. The other quantities are unchecked. No measured shift was compared for P. No measured shift was compared for Sm.", "limits": "There is no silicon channel, gate metal or fixed charge, and the layer was put at the interface by hand. The potentials have no explicit long-range electrostatics. PET-MAD's energies favour large dipoles more than r²SCAN's do, so it probably exaggerates differences between layers. The slab's free faces can set its gap. The melt's height is fixed by an assumed volume for each oxide, which the added thickness mostly repeats.", "note": "This is one small glass. Its step scatters from glass to glass by 0.6 to 1.2 V, depending on the layer, so only the mean of many is a prediction. A state's shares are as our DFT code divides it among the atoms, and another division would give other shares.", "caution": "Some of these results are doubtful; see the notes after them.", "zero_of_the_shifts": "The blank only adds HfO₂ to HfO₂, which should shift nothing, yet its vacuum step lies 0.26 ± 0.05 V from that of the stack with no layer, for an unknown cause. So the zero of these shifts is unsure by about that much, and those from the blank were mostly more negative than the measured ones.", "threshold_shift_of_all_cells_V": {"mean": -0.531, "standard_error": 0.08, "cells": 126, "mean_from_the_stack_with_no_layer": -0.278}, "r2SCAN": {"vacuum_step_hafnia_less_silica_eV": -0.966, "slab_gap_eV": 2.722, "highest_filled_state_shares": {"O": 0.96, "Si": 0.02, "Hf": 0.0, "P": 0.0, "Sm": 0.02}, "lowest_empty_state_shares": {"O": 0.48, "Si": 0.52, "Hf": 0.0, "P": 0.0, "Sm": 0.0}, "threshold_shift_V": -0.032, "largest_force_left_eV_per_angstrom": 0.057, "dopants": {"P": {"effective_coordination_number": 3.95, "oxygen_bond_angstrom": 1.536, "share_of_its_oxygens_on_Si": 0.0, "share_of_its_oxygens_on_Hf": 0.62}, "Sm": {"effective_coordination_number": 5.62, "oxygen_bond_angstrom": 2.335, "share_of_its_oxygens_on_Si": 0.41, "share_of_its_oxygens_on_Hf": 0.56}}, "Si_O_Si_bridges": 42, "oxygens_on_one_Si": 11, "O_O_bonds": 0}, "structure_from_the_learned_potentials": {"cell_angstrom": [10.5, 10.5, 30.0], "elements": "O O Si Si Si Si O Si O O O Si O O O O O O O O Si Si Si Si O O O O O O O Si O O O O O O Si O Si O O O Si Si Si Si O O Si Si Si O O O Si O O O O O O Si Si Si O O O O O O Hf O O O Hf O Hf O O Hf Hf O Hf O O O O Hf O Hf Hf O O O O O O O O O O O O O O O O Hf O O Hf Hf O Hf O O O O Hf Hf Hf O Hf Hf Hf Hf O O O O O O Hf O O O O Hf Hf O O Hf P O Sm Sm O O Sm O O O O O O Sm O P Sm O Sm O O O", "tags": "0100001111100111010100100100001000100110110110111110111110110001001100001121112222212221222111221122212121111112122221121212122112112221121121211111111111111111111111", "positions_angstrom": [[1.488, 1.186, 7.168], [3.77, 0.876, 10.647], [5.208, 3.607, 6.512], [2.001, 6.512, 8.733], [0.108, 1.765, 7.862], [2.524, 10.424, 6.942], [9.251, 2.908, 11.141], [6.394, 4.472, 13.668], [3.569, 2.362, 15.615], [2.276, 9.811, 12.11], [6.017, 5.938, 13.087], [10.142, 4.735, 8.162], [2.964, 9.984, 8.461], [7.978, 7.208, 9.996], [5.408, 8.299, 9.749], [7.454, 0.265, 13.442], [0.076, 7.246, 5.368], [4.185, 7.44, 12.084], [6.92, 10.474, 6.381], [7.084, 1.512, 11.108], [5.449, 0.636, 6.714], [6.545, 5.991, 6.654], [3.626, 2.893, 14.106], [3.738, 6.014, 6.377], [5.057, 3.62, 8.129], [6.744, 3.834, 10.046], [7.717, 6.801, 5.898], [5.443, 2.107, 6.035], [2.614, 6.814, 5.544], [1.752, 9.341, 6.01], [2.758, 7.24, 10.041], [5.653, 4.68, 9.192], [9.348, 0.839, 7.353], [1.266, 7.563, 7.737], [7.219, 9.449, 11.152], [9.539, 5.99, 7.342], [3.376, 6.123, 7.962], [1.088, 6.305, 13.77], [7.605, 3.047, 11.18], [9.103, 8.836, 6.483], [4.364, 7.142, 10.499], [0.209, 1.583, 9.431], [10.342, 3.314, 7.382], [9.42, 0.358, 11.515], [4.96, 7.106, 13.551], [9.23, 7.217, 6.298], [2.587, 0.843, 11.958], [7.802, 0.266, 11.904], [4.787, 5.589, 10.222], [9.267, 4.953, 9.545], [10.261, 1.645, 10.999], [4.172, 0.146, 9.34], [1.564, 5.06, 14.685], [7.302, 3.694, 12.602], [9.012, 5.958, 12.119], [0.133, 4.388, 15.137], [9.263, 6.295, 10.569], [7.96, 9.428, 8.578], [1.237, 1.73, 11.686], [0.143, 7.161, 10.499], [6.523, 4.466, 6.086], [3.907, 4.44, 5.949], [3.986, 0.092, 6.195], [7.201, 8.585, 9.814], [1.427, 7.761, 6.12], [8.323, 10.082, 7.151], [3.429, 1.662, 13.061], [2.502, 4.028, 13.866], [5.176, 6.732, 6.187], [1.083, 5.178, 8.773], [6.45, 5.825, 8.304], [5.37, 0.556, 8.334], [0.204, 4.819, 17.267], [5.731, 7.921, 20.206], [7.569, 4.19, 22.809], [10.106, 9.451, 18.502], [6.889, 9.525, 19.546], [9.309, 5.731, 20.969], [7.57, 7.971, 24.188], [0.574, 6.724, 22.607], [4.069, 4.196, 22.819], [5.82, 5.307, 23.092], [4.068, 7.974, 24.194], [0.565, 1.228, 19.156], [5.82, 0.063, 23.101], [0.569, 4.195, 22.818], [9.319, 1.425, 24.581], [2.718, 2.805, 20.861], [2.318, 1.43, 24.588], [4.069, 2.726, 24.212], [5.82, 1.427, 24.579], [0.666, 6.18, 20.329], [7.38, 6.262, 20.209], [2.445, 0.099, 20.871], [2.32, 9.122, 24.625], [2.319, 3.875, 24.632], [4.127, 2.443, 18.79], [7.858, 0.913, 19.54], [9.316, 3.87, 24.63], [0.572, 9.449, 22.809], [4.062, 1.477, 22.625], [7.362, 6.473, 18.231], [2.318, 6.68, 24.572], [5.3, 4.288, 16.99], [7.568, 1.472, 22.623], [5.478, 2.791, 20.891], [2.055, 5.318, 16.288], [5.527, 5.484, 20.998], [0.083, 6.642, 18.522], [7.521, 2.547, 20.651], [9.181, 5.914, 16.621], [4.057, 6.725, 22.608], [8.984, 7.783, 17.75], [0.571, 7.972, 24.193], [5.821, 9.118, 24.62], [2.319, 0.068, 23.106], [7.569, 9.445, 22.802], [2.049, 7.953, 20.077], [7.422, 4.206, 19.548], [4.068, 9.45, 22.809], [1.365, 9.799, 19.234], [0.569, 2.725, 24.213], [4.165, 1.163, 20.476], [9.32, 6.675, 24.56], [0.717, 2.634, 20.491], [9.319, 5.306, 23.092], [2.319, 5.312, 23.097], [3.937, 7.13, 20.494], [5.819, 0.131, 21.051], [5.822, 3.872, 24.631], [0.834, 4.338, 19.36], [3.912, 5.81, 18.987], [5.818, 6.678, 24.559], [0.571, 1.477, 22.626], [7.569, 2.723, 24.209], [2.534, 5.483, 21.041], [9.39, 2.853, 21.117], [9.318, 9.116, 24.618], [8.316, 8.141, 19.869], [4.992, 2.332, 16.981], [9.321, 0.062, 23.102], [4.806, 10.207, 18.882], [7.568, 6.719, 22.605], [4.095, 4.117, 20.192], [4.156, 9.716, 17.534], [4.352, 8.232, 17.374], [7.538, 4.373, 17.206], [9.178, 5.947, 14.249], [5.101, 3.546, 13.935], [9.525, 3.234, 17.49], [1.266, 7.906, 12.23], [10.429, 8.913, 13.772], [9.313, 10.396, 15.618], [6.96, 2.011, 16.934], [8.409, 8.138, 15.081], [7.49, 9.394, 17.598], [3.944, 6.482, 14.624], [9.05, 1.007, 17.627], [0.024, 8.266, 16.242], [9.764, 8.988, 15.131], [6.802, 9.794, 15.2], [2.649, 10.049, 17.709], [4.086, 6.096, 16.724], [7.363, 4.74, 14.94], [4.827, 0.061, 16.446], [5.654, 8.404, 14.154]]}, "structure_after_r2SCAN": {"cell_angstrom": [10.5, 10.5, 30.0], "elements": "O O Si Si Si Si O Si O O O Si O O O O O O O O Si Si Si Si O O O O O O O Si O O O O O O Si O Si O O O Si Si Si Si O O Si Si Si O O O Si O O O O O O Si Si Si O O O O O O Hf O O O Hf O Hf O O Hf Hf O Hf O O O O Hf O Hf Hf O O O O O O O O O O O O O O O O Hf O O Hf Hf O Hf O O O O Hf Hf Hf O Hf Hf Hf Hf O O O O O O Hf O O O O Hf Hf O O Hf P O Sm Sm O O Sm O O O O O O Sm O P Sm O Sm O O O", "tags": "0100001111100111010100100100001000100110110110111110111110110001001100001121112222212221222111221122212121111112122221121212122112112221121121211111111111111111111111", "positions_angstrom": [[1.488, 1.186, 7.168], [3.736, 0.859, 10.639], [5.208, 3.607, 6.512], [2.001, 6.512, 8.733], [0.108, 1.765, 7.862], [2.524, 10.424, 6.942], [9.284, 2.881, 11.091], [6.368, 4.399, 13.577], [3.615, 2.217, 15.551], [2.21, 9.73, 12.036], [5.966, 5.807, 12.889], [10.142, 4.735, 8.162], [2.964, 9.984, 8.461], [7.964, 7.204, 9.94], [5.424, 8.298, 9.697], [7.531, 0.26, 13.41], [0.076, 7.246, 5.368], [4.223, 7.468, 12.018], [6.92, 10.474, 6.381], [7.109, 1.501, 11.08], [5.449, 0.636, 6.714], [6.545, 5.991, 6.654], [3.674, 2.722, 14.038], [3.738, 6.014, 6.377], [5.057, 3.62, 8.129], [6.732, 3.838, 10.071], [7.717, 6.801, 5.898], [5.443, 2.107, 6.035], [2.614, 6.814, 5.544], [1.752, 9.341, 6.01], [2.775, 7.244, 10.02], [5.653, 4.68, 9.192], [9.348, 0.839, 7.353], [1.266, 7.563, 7.737], [7.218, 9.438, 11.131], [9.539, 5.99, 7.342], [3.376, 6.123, 7.962], [1.132, 6.072, 13.698], [7.644, 3.03, 11.156], [9.103, 8.836, 6.483], [4.388, 7.149, 10.448], [0.252, 1.563, 9.421], [10.342, 3.314, 7.382], [9.442, 0.322, 11.458], [5.005, 7.025, 13.441], [9.23, 7.217, 6.298], [2.565, 0.753, 11.934], [7.832, 0.249, 11.868], [4.768, 5.587, 10.193], [9.228, 4.92, 9.503], [10.291, 1.615, 10.978], [4.172, 0.146, 9.34], [1.586, 4.819, 14.593], [7.427, 3.673, 12.605], [9.113, 5.997, 11.996], [0.167, 4.136, 15.04], [9.271, 6.309, 10.444], [7.96, 9.428, 8.578], [1.249, 1.694, 11.698], [0.159, 7.142, 10.263], [6.523, 4.466, 6.086], [3.907, 4.44, 5.949], [3.986, 0.092, 6.195], [7.193, 8.585, 9.789], [1.427, 7.761, 6.12], [8.323, 10.082, 7.151], [3.458, 1.454, 13.063], [2.544, 3.832, 13.751], [5.176, 6.732, 6.187], [1.083, 5.178, 8.773], [6.45, 5.825, 8.304], [5.37, 0.556, 8.334], [0.299, 4.552, 17.196], [5.776, 7.628, 20.117], [7.623, 3.862, 22.714], [10.187, 9.115, 18.436], [6.936, 9.24, 19.489], [9.36, 5.441, 20.88], [7.624, 7.643, 24.093], [0.628, 6.396, 22.512], [4.123, 3.868, 22.724], [5.874, 4.978, 22.998], [4.121, 7.646, 24.099], [0.624, 0.898, 19.151], [5.874, -0.266, 23.006], [0.623, 3.867, 22.724], [9.373, 1.097, 24.486], [2.767, 2.5, 20.812], [2.372, 1.102, 24.494], [4.123, 2.398, 24.117], [5.873, 1.099, 24.484], [0.718, 5.866, 20.239], [7.426, 5.978, 20.125], [2.517, -0.228, 20.8], [2.373, 8.794, 24.53], [2.373, 3.546, 24.537], [4.123, 2.146, 18.724], [7.915, 0.628, 19.534], [9.37, 3.542, 24.535], [0.626, 9.121, 22.714], [4.116, 1.149, 22.531], [7.395, 6.213, 18.147], [2.372, 6.352, 24.477], [5.337, 3.945, 16.994], [7.622, 1.144, 22.528], [5.526, 2.493, 20.798], [2.117, 5.058, 16.175], [5.564, 5.187, 20.897], [0.136, 6.349, 18.445], [7.578, 2.276, 20.613], [9.264, 5.633, 16.569], [4.111, 6.397, 22.513], [9.023, 7.5, 17.653], [0.625, 7.644, 24.098], [5.875, 8.79, 24.525], [2.373, -0.26, 23.011], [7.623, 9.117, 22.707], [2.094, 7.63, 20.018], [7.488, 3.926, 19.495], [4.121, 9.121, 22.714], [1.426, 9.455, 19.201], [0.623, 2.397, 24.118], [4.211, 0.87, 20.398], [9.374, 6.347, 24.466], [0.78, 2.336, 20.442], [9.373, 4.978, 22.998], [2.373, 4.984, 23.002], [3.998, 6.813, 20.418], [5.849, -0.185, 20.973], [5.876, 3.544, 24.536], [0.907, 4.031, 19.283], [3.944, 5.52, 18.9], [5.871, 6.35, 24.464], [0.625, 1.149, 22.531], [7.623, 2.395, 24.114], [2.594, 5.166, 20.955], [9.453, 2.585, 21.063], [9.372, 8.787, 24.524], [8.364, 7.858, 19.799], [5.006, 2.018, 16.93], [9.375, -0.266, 23.007], [4.878, 9.982, 18.766], [7.621, 6.391, 22.51], [4.126, 3.815, 20.093], [4.196, 9.452, 17.457], [4.513, 7.994, 17.296], [7.605, 4.068, 17.115], [9.218, 5.823, 14.171], [5.13, 3.388, 13.791], [9.643, 2.958, 17.406], [1.274, 7.727, 12.134], [10.246, 8.524, 13.684], [9.444, 10.151, 15.53], [6.955, 1.628, 16.774], [8.435, 7.904, 15.298], [7.568, 9.17, 17.572], [3.964, 6.395, 14.475], [9.191, 0.701, 17.611], [0.174, 7.993, 16.143], [9.808, 8.713, 15.123], [6.862, 9.734, 15.216], [2.68, 9.686, 17.666], [4.213, 5.843, 16.595], [7.217, 4.743, 14.904], [4.741, -0.174, 16.33], [5.805, 8.249, 14.05]]}, "notes_on_the_results": {"known_limit": "Where our DFT code holds a lanthanide's 4f shell in the core, it uses pslibrary's PAW files with an added f projector. That projector was set by agreement with VASP, so a repeat in VASP isn't wholly independent. "}, "run_times": ["melt and quench of 2 cells with the learned potential PET-MAD, 64 runs (166 atoms): 2,978 to 6,451 s each on 4 vCPUs (AMD EPYC, Intel Xeon).", "r²SCAN relaxation in our DFT code, 128 runs (166 atoms): 169 to 1,270 s each on 16 vCPUs (AMD EPYC, Intel Xeon).", "HSE06 single point in our DFT code, 3 runs (166 atoms): 434 to 578 s each on 16 vCPUs (AMD EPYC)."]}